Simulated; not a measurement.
{"formula": "Sc2MgPt4In", "space_group": "P4/mmm", "property": "optical response and colour of a metal", "method": {"name": "r²SCAN", "program": "dft", "known_error": "In our tests on 21 metals, its reflectance near 633 nm missed the measured one by 4 percentage points in the median, but by 19 to 28 in copper, TiN and AuAl₂, and in an earlier test by 38 in VN."}, "notes": ["The spectrum is that of independent particles, without local fields or spin–orbit coupling. The free electrons' damping isn't calculated, but taken as 0.1 eV. The transitions between bands are smeared by 0.1 eV, and their lifetimes, which would smooth peaks and dips, are left out.", "A reflectance is a flat surface's at normal incidence, and the colour is that of its mirror reflection in daylight. They and ε are means over polarisations. The film is free-standing and has that mean ε, and the sunlight is AM1.5G. The sphere is far smaller than the wavelength, and a value for a range is a mean over photon energy. The dip is the lowest clear local minimum from 390 to 750 nm, and its place is only rough.", "The lowest plasmon is taken as the first energy at which ε₁ rises through zero with an ε₂ under 2, or under 5 if that zero is sharp. The strongest peak of energy loss can lie far higher. Over 8 eV ε₁ often grazes zero, so the plasmon can be many eV wide, and another zero could have counted. Its energy hasn't been tested against measurement."], "structure": {"cell": {"a": 4.667, "c": 6.281}, "sites": [["Sc", "1a", 0, 0, 0], ["Sc", "1d", 0.5, 0.5, 0.5], ["Mg", "1b", 0, 0, 0.5], ["Pt", "4i", 0, 0.5, 0.2565], ["In", "1c", 0.5, 0.5, 0]], "relaxed_in": "r²SCAN", "starting_structure": "a calculated one from the Open Quantum Materials Database"}, "values": {"unscreened_plasma_energy_of_free_electrons_eV": 6.3, "least_unscreened_plasma_energy_over_polarisations_eV": 5.73, "polarisation_of_plasmon_and_onset": "across c", "lowest_plasmon_eV": 11.93, "interband_onset_eV": null, "reflectance_percent": {"450 nm": 34, "550 nm": 52, "633 nm": 73, "650 nm": 75}, "permittivity_at_633_nm": {"ε1": -9.2, "ε2": 6.0}, "dip_in_reflectance": {"wavelength_nm": 390, "reflectance_percent": 30}, "interband_ε2": {"0.5 eV": 92, "0.75 eV": 46, "1 eV": 32, "1.25 eV": 14, "1.5 eV": 9.7, "2 eV": 5.3, "3 eV": 6.8, "5 eV": 10}, "plasmonic_quality_−ε1/ε2_at_633_nm": 1.5, "colour_CIELAB": {"L*": 79, "a*": 9, "b*": 23, "C*": 25}, "sunlight_absorbed_by_an_opaque_piece_percent": 30, "daylight_through_a_10_nm_film_percent": 53, "width_of_hyperbolic_range_eV": 0.0, "absorption_of_a_small_sphere_in_water_um2_per_um3": {"400 to 700 nm": 30, "700 to 1350 nm": 3.1}, "mean_interband_ε2_from_800_to_2500_nm": 33}, "ground_state": {"method": "r²SCAN", "program": "dft", "energy_above_hull_meV_per_atom": 13, "magnetic_order": "none"}, "notes_on_the_results": {"notes": ["The free electrons' plasma energy is 6.30 eV (6.6 across c and 5.7 along c). The plasmon is given for light polarised across c, where the crystal conducts best. That polarisation's ε₁ first rises through zero at 2.66 eV, but with an ε₂ of 5.5 that is too damped to count as a plasmon. The lowest zero that is sharp, or has little loss, is the plasmon at 11.93 eV.", "Up to 8 eV, the mean ε₂ of the transitions between bands has a local peak of 10 at 5.2 eV. For light polarised across c, the ε₂ of the transitions between bands is already over 1 at 0.3 eV, the lowest energy that is looked at, so no onset is given. A clear window, in which it stays under 1 just above the plasmon, is looked for only where the plasmon lies under 5 eV.", "At 633 nm, by axis, ε is −10 + 5.0i across c and −6.6 + 8.0i along c. Depending on the polarisation, it reflects 79% across c and 61% along c, a contrast of 18 points.", "Between 0.5 and 5 eV, a small sphere of it in water absorbs with its most prominent peak at 2.30 eV, where its cross-section for each volume is 43 μm² per μm³ and ε is −3.8 + 4.8i for the polarisation that absorbs most. The sphere's plasmon needs ε₁ near −3.5 and a small ε₂.", "From 4.94 eV to 5.24 eV, ε₁ is negative for one polarisation and positive for another, and that is the widest of several such stretches. But to count as hyperbolic it has to be larger in size than ε₂ in both, and no such range is 0.05 eV wide. Within that stretch it comes nearest at 5.17 eV, where ε is 0.50 + 11i across c and −0.48 + 9.8i along c."]}, "run_times": {"this_property": ["r²SCAN single point with independent-particle optics (8 atoms, 567 k-points, 132 bands, k·p interpolation between the k-points): 1.7 min on 4 vCPUs (AMD EPYC)."]}}